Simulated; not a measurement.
{"formula": "C4H4N4O2", "space_group": "Pccn", "property": "spin–orbit splittings at the band edges", "method": {"name": "r²SCAN with spin–orbit coupling", "program": "dft", "known_error": "In our tests on 11 semiconductors with no atom heavier than tellurium, r²SCAN's split-off energies were typically 5% under the measured ones (in Carrier and Wei, arXiv:cond-mat/0403409), while its gaps are usually too narrow, and its spin splittings have had only one test against measurement (Sakano et al., arXiv:1205.3005)."}, "notes": ["The bands, and so the gap, were made self-consistent with spin–orbit coupling, with no atom moved.", "The crystal has an inversion, which with time reversal keeps every level twofold, so no band's spins are split.", "Coordinates of k are in the reciprocal axes of the conventional cell.", "The remaining notes are on the crystal's structure and ground state.", "In a crystal of molecules, the gap in r²SCAN+rVV10 was typically 35 to 45% narrower than by G₀W₀ in our tests."], "caution": "The crystal's structure or ground state is in some doubt; see the notes after the results.", "structure": {"cell": {"a": 3.984, "b": 6.72, "c": 20.988}, "sites": [["C", "4c", 0.25, 0.25, 0.0481], ["C", "4c", 0.25, 0.25, 0.1751], ["C", "8e", 0.0908, 0.0991, 0.141], ["H", "8e", 0.0357, 0.0216, 0.8344], ["H", "8e", 0.1333, 0.1356, 0.9617], ["O", "8e", 0.0502, 0.1409, 0.2709], ["N", "4c", 0.25, 0.25, 0.243], ["N", "4c", 0.25, 0.25, 0.4851], ["N", "8e", 0.0914, 0.0968, 0.0782]], "relaxed_in": "r²SCAN+rVV10", "starting_structure": "a measured one from the Crystallography Open Database"}, "values": {"r²SCAN_gap_without_the_coupling_eV": 2.51, "r²SCAN_gap_with_the_coupling_eV": 2.51, "valence_top_at": "Γ", "conduction_bottom_at": "near k = (0.35, 0, 0)", "valence_spin_splitting_meV": 0, "valence_spin_splitting_coefficient_α_eV_Å": 0, "conduction_spin_splitting_meV": 0, "conduction_spin_splitting_coefficient_α_eV_Å": 0}, "ground_state": {"method": "r²SCAN+rVV10", "program": "dft", "energy_above_hull_meV_per_atom": 386, "magnetic_order": "none"}, "notes_on_the_results": {"notes": ["Without the coupling, neither edge is a threefold level that lies clear of the other bands, so no split-off energy is given.", "The remaining notes are on the crystal's structure and ground state.", "Another structure of this formula, one from the Materials Project in space group Pnma, made of separate C₂H₂ON₂ molecules, lies 128 meV per atom below the crystal."]}, "run_times": {"this_property": ["r²SCAN single point (56 atoms, 18 k-points): 11 s on 4 vCPUs (Intel Xeon).", "r²SCAN single point (56 atoms, 80 k-points): 23 s on 16 vCPUs (Intel Xeon).", "r²SCAN single point with band energies, 2 runs (56 atoms, 18 k-points): 5 s (bands at 12 k-points) and 25 s (bands at 46 k-points) on 16 vCPUs.", "r²SCAN+SOC single point with band energies (56 atoms, 18 k-points, with a search for the band edges over many further k-points): 17 s on 16 vCPUs (AMD EPYC).", "Together these used 19 vCPU-minutes."]}}